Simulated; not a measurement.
{"formula": "ScRh2P2", "space_group": "I4/mmm", "property": "orbital make-up of the electronic states", "method": {"name": "r²SCAN, with Löwdin's projections of the states", "program": "our DFT code", "known_error": "In our tests on 61 crystals, our DFT code and VASP agreed within 0.05 eV on a centre and 1 point on a share nine times in ten, but another choice of orbitals often changes a share by 10 to 60% of itself, and typically moves a centre by 0.1 eV, or by 0.3 for an early metal's d and 0.7 for a metal's p."}, "notes": ["Our DFT code projects the states on free atoms' orbitals, made orthogonal by Löwdin's method, and our own script averages over energy, so counts and shares are approximate.", "A shell's centre is the mean energy of the middle 80% of its filled states, over all its element's atoms, and its marks are the means around their 10% and 90% points. Its count includes its share of the bonds, so a formally empty shell has one too.", "Energies are from the Fermi level, and states are counted down to −12 eV, or −17 for Sc 3d and P 3p. A shell may have gaps between its marks, so its centre is a mean and needn't be a level. Weight in a distant band can pull a mark far out, and the centre too.", "Densities of states are of both spins, and are converged to about 5%, except beside narrow peaks and in dips. Those at the Fermi level are averaged over about 0.1 eV, so beside a steep edge they take in its tail.", "The rest of the states lies in shells that aren't named, such as most elements' outer s, or in no orbital, as between the atoms. Most metals' empty p shells aren't projected on, so their neighbours' counts and shares take in part of that weight.", "The d shell of Sc is wide enough to take in part of the neighbours' states, so its weight in the filled states and at the Fermi level can be too high."], "values": {"filled_shells": {"Sc 3d": {"electrons_per_atom": 1.9, "centre_eV": -2.83, "lower_mark_eV": -7.9, "upper_mark_eV": -0.5}, "Rh 4d": {"electrons_per_atom": 8.4, "centre_eV": -3.79, "lower_mark_eV": -6.6, "upper_mark_eV": -1.4}, "P 3p": {"electrons_per_atom": 3.5, "centre_eV": -5.95, "lower_mark_eV": -8.8, "upper_mark_eV": -2.2}}, "states_at_the_fermi_level_per_eV_per_atom": 0.41, "mean_states_per_eV_per_atom_in_ranges_from_the_fermi_level": {"−1.5 to 0 eV": 0.41, "−0.3 to 0 eV": 0.41, "0 to 0.3 eV": 0.48, "0 to 1.5 eV": 0.55}, "shares_at_the_fermi_level_percent": {"Rh 4d": 57, "Sc 3d": 20, "P 3p": 17, "the rest": 7}, "states_at_the_fermi_level_per_eV_per_atom_of_its_element": {"Sc 3d": 0.42, "Rh 4d": 0.58, "P 3p": 0.17}}, "structure": {"cell": {"a": 3.905, "c": 9.582}, "sites": [["Sc", "2a", 0, 0, 0], ["Rh", "4d", 0, 0.5, 0.25], ["P", "4e", 0, 0, 0.3887]], "relaxed_in": "r²SCAN", "starting_structure": "a calculated one from the Alexandria database"}, "ground_state": {"method": "r²SCAN", "program": "our DFT code", "energy_above_hull_meV_per_atom": 102, "magnetic_order": "none"}, "notes_on_the_results": {"notes": ["Within 1.5 eV of the Fermi level the density of states, per eV and atom and averaged over about 0.1 eV, is highest (0.93) at the upper end of that range. Within 1.5 eV of the Fermi level it is lowest (0.37) at −0.45 eV."]}, "run_times": {"this_property": ["Our DFT code, r²SCAN single point with density of states (5 atoms, 10×10×10 k-mesh, 18×18×18 k-mesh for the density of states): 40 s on 4 vCPUs (Intel Xeon)."]}}